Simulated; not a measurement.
{"material": "amorphous SiO₂/largely crystalline HfO₂ with an oxide layer of 50% Li and 50% Sr", "family": "dipole layers between amorphous silica and largely crystalline hafnia", "design": {"dopant": "Sr", "codopant": "Li", "share": 50}, "added_cations_1e14_per_cm2": {"Li": 3.63, "Sr": 3.63}, "method": "Learned potentials made this structure. NEP89 quenched the two films, and PET-MAD relaxed them, and then, with every mass set to 25 u, melted the middle of the stack at 5000 K, held it at 3200 K for 4.5 ps, cooled it to 1400 K in 9 ps and then to 100 K, and relaxed it. r²SCAN at 500 eV (PAW, Γ point, dipole correction) then relaxed it for up to 12 steps, towards 0.12 eV/Å. Atoms tagged 0 stayed where the potentials put them, and those tagged 2 moved as one body. The undoped stacks' and crystalline oxides' values were calculated beforehand in the DFT code, with the same PAW files. A threshold shift is the vacuum step of a blank, which is the same stack with a layer of HfO₂, less this stack's.", "check_against_measurements": "This method missed its check: for six elements, differences between mean shifts were 0.32 V off, where 0.25 was allowed and predicting no change gives 0.44. That supports a large change's direction, and not its size. The other quantities are unchecked. No measured shift was compared for Li. Measured with Sr alone, in other stacks: the most negative of five caps of unknown dose (Kirsch et al., Applied Physics Letters, 2008), whose shifts were 0.25 to 0.6 V in size (Sivasubramani et al., VLSI Symposium 2007).", "limits": "There is no silicon channel, gate metal or fixed charge, and the layer was put at the interface by hand. The potentials have no explicit long-range electrostatics. PET-MAD's energies favour large dipoles more than r²SCAN's do, so it probably exaggerates differences between layers. The slab's free faces can set its gap. The melt's height is fixed by an assumed volume for each oxide, which the added thickness mostly repeats.", "note": "This is one small glass. Its step scatters from glass to glass by 0.6 to 1.2 V, depending on the layer, so only the mean of many is a prediction. A state's shares are as the DFT code divides it among the atoms, and another division would give other shares.", "zero_of_the_shifts": "The blank only adds HfO₂ to HfO₂, which should shift nothing, yet its vacuum step lies 0.26 ± 0.05 V from that of the stack with no layer, for an unknown cause. So the zero of these shifts is unsure by about that much, and those from the blank were mostly more negative than the measured ones.", "threshold_shift_of_all_cells_V": {"mean": -0.884, "standard_error": 0.082, "cells": 128, "mean_from_the_stack_with_no_layer": -0.619}, "r2SCAN": {"vacuum_step_hafnia_less_silica_eV": -0.385, "slab_gap_eV": 4.334, "highest_filled_state_shares": {"Si": 0.0, "O": 0.95, "Hf": 0.04, "Sr": 0.0, "Li": 0.0}, "lowest_empty_state_shares": {"Si": 0.23, "O": 0.62, "Hf": 0.03, "Sr": 0.09, "Li": 0.04}, "threshold_shift_V": -0.863, "largest_force_left_eV_per_angstrom": 0.096, "dopants": {"Li": {"effective_coordination_number": 3.21, "oxygen_bond_angstrom": 1.942, "share_of_its_oxygens_on_Si": 0.33, "share_of_its_oxygens_on_Hf": 0.83}, "Sr": {"effective_coordination_number": 5.11, "oxygen_bond_angstrom": 2.516, "share_of_its_oxygens_on_Si": 0.71, "share_of_its_oxygens_on_Hf": 0.41}}, "Si_O_Si_bridges": 42, "oxygens_on_one_Si": 12, "O_O_bonds": 0}, "structure_from_the_learned_potentials": {"cell_angstrom": [10.5, 10.5, 28.0], "elements": "Si O O O O O O Si O Si O O Si O Si Si O O O O O O O Si O Si Si Si O Si O O Si O Si O O O Si Si O O O O O O Si Si O O O O O O Si Si O O O O O Si Si O O O O Si O Si O Si Hf O O Hf O O Hf Hf Hf O O Hf O O Hf O O O O O O Hf Hf O O Hf O O O O O O O O Hf O O Hf O O Hf Hf O O Hf O O O O O O Hf O Hf O O O Hf O O O Hf Hf Hf Hf O O O O O Hf Hf O Sr Sr O O O O Li Li Li Li O Sr Sr", "tags": "11101010101011101001100101010110001111101001011000011100110100110100000121111222111222112121221211121112111222122122121122212111121221212121222211111111111111", "positions_angstrom": [[9.169, 5.506, 14.776], [1.633, 10.164, 11.472], [5.174, 2.041, 14.527], [4.388, 4.452, 5.972], [1.077, 8.679, 14.184], [7.135, 4.186, 5.905], [3.094, 0.667, 15.451], [8.097, 5.47, 6.28], [9.944, 4.121, 15.157], [2.338, 1.19, 5.716], [6.864, 1.749, 9.633], [5.652, 2.505, 7.349], [5.956, 7.952, 9.482], [6.796, 6.539, 9.828], [3.878, 2.119, 15.404], [0.326, 8.301, 8.341], [8.273, 7.815, 11.753], [5.387, 7.601, 7.949], [7.51, 8.94, 6.883], [7.3, 2.779, 12.172], [1.873, 6.217, 13.363], [2.685, 3.723, 7.684], [7.8, 0.941, 7.473], [0.537, 3.063, 10.826], [9.202, 10.196, 5.328], [7.834, 2.653, 10.693], [0.176, 9.542, 5.659], [0.62, 6.007, 12.357], [9.549, 5.746, 5.579], [2.635, 0.914, 11.068], [0.641, 7.433, 11.517], [5.148, 8.707, 5.688], [6.307, 1.23, 8.121], [0.181, 9.492, 7.273], [0.77, 8.941, 10.898], [7.763, 4.228, 10.12], [9.437, 7.96, 9.151], [4.8, 8.317, 10.557], [7.308, 5.237, 8.964], [5.132, 10.328, 5.944], [9.734, 5.908, 13.245], [1.743, 5.409, 5.744], [5.978, 4.854, 8.186], [0.612, 4.619, 11.446], [0.517, 6.892, 7.551], [3.085, 1.471, 9.572], [2.37, 7.708, 13.938], [0.481, 6.482, 5.977], [0.49, 7.967, 5.191], [2.345, 2.781, 5.258], [3.814, 0.568, 5.399], [7.156, 9.061, 9.671], [1.426, 8.713, 9.424], [1.697, 2.17, 11.631], [2.765, 4.144, 6.114], [6.256, 7.944, 6.619], [9.502, 2.46, 10.812], [5.827, 9.212, 12.905], [8.501, 5.274, 7.856], [4.004, 0.243, 11.662], [6.557, 0.323, 5.281], [7.849, 10.387, 6.212], [4.542, 9.177, 11.99], [9.76, 9.656, 10.926], [1.267, 0.123, 5.087], [0.986, 2.928, 9.27], [5.297, 0.058, 7.57], [2.272, 2.344, 8.429], [1.971, 1.234, 7.3], [5.749, 4.013, 6.795], [7.004, 6.656, 6.0], [8.567, 8.582, 10.402], [9.973, 2.178, 22.478], [4.57, 0.494, 18.942], [4.311, 2.216, 17.045], [0.59, 5.626, 18.844], [7.099, 0.386, 19.157], [3.575, 3.927, 22.905], [2.133, 7.426, 21.383], [4.724, 5.675, 22.471], [3.128, 4.019, 17.539], [9.853, 7.252, 18.75], [0.323, 1.191, 14.285], [9.972, 5.677, 22.487], [5.973, 5.676, 20.886], [6.015, 0.425, 22.852], [0.313, 2.177, 18.791], [1.926, 3.959, 19.253], [8.824, 7.429, 22.913], [7.939, 0.266, 15.282], [8.827, 0.434, 22.913], [9.783, 0.434, 18.962], [8.825, 3.926, 22.908], [4.722, 9.173, 22.477], [0.413, 9.179, 18.77], [0.723, 9.171, 20.901], [9.803, 1.885, 16.886], [0.653, 2.56, 15.533], [9.371, 6.763, 15.79], [0.766, 3.929, 22.851], [7.151, 7.486, 19.258], [3.181, 7.506, 15.322], [7.052, 3.917, 19.305], [3.251, 9.174, 21.089], [1.835, 5.664, 17.254], [1.762, 9.134, 17.252], [3.178, 7.399, 17.388], [8.502, 2.179, 21.089], [0.767, 0.428, 22.851], [7.388, 7.428, 21.38], [9.92, 4.012, 18.609], [3.575, 7.426, 22.904], [9.974, 9.177, 22.488], [5.808, 5.627, 18.763], [8.502, 9.18, 21.102], [3.247, 5.676, 21.088], [8.334, 0.436, 17.273], [0.73, 2.176, 20.896], [4.303, 9.225, 17.197], [7.124, 2.166, 17.218], [0.721, 5.68, 20.9], [3.254, 2.175, 21.095], [6.016, 3.932, 22.852], [5.847, 2.206, 18.75], [3.576, 0.424, 22.908], [5.708, 9.191, 18.788], [1.814, 0.367, 19.226], [1.754, 2.201, 17.363], [4.44, 5.588, 17.051], [7.39, 0.429, 21.385], [1.895, 7.436, 19.207], [8.5, 5.679, 21.098], [6.015, 7.422, 22.847], [8.294, 7.501, 17.486], [7.386, 3.929, 21.38], [3.053, 0.327, 17.595], [4.722, 2.176, 22.484], [4.636, 7.379, 18.864], [5.976, 2.182, 20.901], [7.192, 5.779, 17.287], [0.766, 7.428, 22.861], [5.976, 9.172, 20.894], [2.137, 3.925, 21.379], [2.139, 0.425, 21.381], [2.762, 3.33, 15.356], [5.58, 9.953, 15.085], [9.318, 9.719, 13.568], [9.579, 9.177, 17.127], [3.327, 8.394, 12.785], [4.589, 3.899, 18.927], [7.588, 5.167, 14.541], [1.768, 10.476, 14.211], [8.205, 3.867, 17.839], [0.398, 8.338, 15.926], [6.119, 5.521, 15.809], [6.98, 9.078, 17.184], [7.38, 5.705, 12.184], [7.498, 2.568, 14.556]]}, "structure_after_r2SCAN": {"cell_angstrom": [10.5, 10.5, 28.0], "elements": "Si O O O O O O Si O Si O O Si O Si Si O O O O O O O Si O Si Si Si O Si O O Si O Si O O O Si Si O O O O O O Si Si O O O O O O Si Si O O O O O Si Si O O O O Si O Si O Si Hf O O Hf O O Hf Hf Hf O O Hf O O Hf O O O O O O Hf Hf O O Hf O O O O O O O O Hf O O Hf O O Hf Hf O O Hf O O O O O O Hf O Hf O O O Hf O O O Hf Hf Hf Hf O O O O O Hf Hf O Sr Sr O O O O Li Li Li Li O Sr Sr", "tags": "11101010101011101001100101010110001111101001011000011100110100110100000121111222111222112121221211121112111222122122121122212111121221212121222211111111111111", "positions_angstrom": [[9.168, 5.25, 14.671], [1.607, 10.112, 11.478], [5.16, 1.791, 14.415], [4.388, 4.452, 5.972], [1.076, 8.414, 14.13], [7.135, 4.186, 5.905], [3.118, 0.34, 15.317], [8.097, 5.47, 6.28], [9.917, 3.838, 14.975], [2.338, 1.19, 5.716], [6.825, 1.718, 9.631], [5.652, 2.505, 7.349], [5.946, 7.925, 9.48], [6.787, 6.517, 9.819], [3.854, 1.816, 15.28], [0.326, 8.301, 8.341], [8.27, 7.693, 11.724], [5.387, 7.601, 7.949], [7.51, 8.94, 6.883], [7.259, 2.77, 12.136], [1.904, 6.032, 13.204], [2.685, 3.723, 7.684], [7.8, 0.941, 7.473], [0.493, 2.989, 10.77], [9.202, 10.196, 5.328], [7.808, 2.62, 10.67], [0.176, 9.542, 5.659], [0.591, 5.901, 12.269], [9.549, 5.746, 5.579], [2.607, 0.861, 11.052], [0.602, 7.355, 11.475], [5.148, 8.707, 5.688], [6.307, 1.23, 8.121], [0.181, 9.492, 7.273], [0.751, 8.882, 10.91], [7.758, 4.192, 10.094], [9.416, 7.962, 9.115], [4.734, 8.273, 10.482], [7.312, 5.224, 8.962], [5.132, 10.328, 5.944], [9.723, 5.761, 13.172], [1.743, 5.409, 5.744], [5.978, 4.854, 8.186], [0.568, 4.554, 11.316], [0.517, 6.892, 7.551], [3.078, 1.467, 9.574], [2.389, 7.491, 13.853], [0.481, 6.482, 5.977], [0.49, 7.967, 5.191], [2.345, 2.781, 5.258], [3.814, 0.568, 5.399], [7.139, 9.031, 9.701], [1.417, 8.69, 9.433], [1.654, 2.118, 11.588], [2.765, 4.144, 6.114], [6.256, 7.944, 6.619], [9.463, 2.383, 10.762], [5.808, 9.066, 12.805], [8.501, 5.274, 7.856], [3.97, 0.161, 11.627], [6.557, 0.323, 5.281], [7.849, 10.387, 6.212], [4.499, 9.088, 11.932], [9.738, 9.581, 10.952], [1.267, 0.123, 5.087], [0.94, 2.864, 9.216], [5.297, 0.058, 7.57], [2.272, 2.344, 8.429], [1.971, 1.234, 7.3], [5.749, 4.013, 6.795], [7.004, 6.656, 6.0], [8.555, 8.516, 10.403], [9.929, 1.851, 22.346], [4.535, 0.182, 18.815], [4.28, 1.901, 16.917], [0.561, 5.307, 18.714], [7.068, 0.057, 19.02], [3.532, 3.6, 22.772], [2.089, 7.098, 21.251], [4.68, 5.348, 22.338], [3.098, 3.698, 17.415], [9.828, 6.935, 18.633], [0.32, 0.9, 14.176], [9.928, 5.35, 22.354], [5.929, 5.349, 20.754], [5.971, 0.098, 22.72], [0.286, 1.865, 18.661], [1.887, 3.631, 19.115], [8.78, 7.101, 22.781], [7.901, -0.011, 15.176], [8.783, 0.107, 22.78], [9.753, 0.124, 18.832], [8.781, 3.599, 22.776], [4.678, 8.845, 22.344], [0.388, 8.862, 18.643], [0.679, 8.843, 20.769], [9.764, 1.587, 16.752], [0.616, 2.267, 15.415], [9.402, 6.461, 15.724], [0.722, 3.602, 22.719], [7.118, 7.169, 19.126], [3.229, 7.219, 15.196], [7.02, 3.593, 19.168], [3.207, 8.847, 20.957], [1.81, 5.343, 17.117], [1.737, 8.803, 17.125], [3.16, 7.075, 17.278], [8.459, 1.851, 20.957], [0.723, 0.1, 22.719], [7.345, 7.1, 21.247], [9.895, 3.703, 18.449], [3.531, 7.098, 22.771], [9.93, 8.849, 22.356], [5.782, 5.296, 18.634], [8.458, 8.852, 20.97], [3.203, 5.348, 20.955], [8.307, 0.13, 17.172], [0.686, 1.849, 20.763], [4.276, 8.903, 17.095], [7.085, 1.852, 17.092], [0.677, 5.353, 20.767], [3.21, 1.847, 20.962], [5.972, 3.605, 22.719], [5.808, 1.888, 18.621], [3.532, 0.096, 22.775], [5.679, 8.867, 18.66], [1.78, 0.042, 19.092], [1.726, 1.867, 17.228], [4.422, 5.263, 16.925], [7.346, 0.101, 21.252], [1.87, 7.11, 19.073], [8.457, 5.351, 20.966], [5.971, 7.095, 22.715], [8.268, 7.191, 17.38], [7.342, 3.601, 21.247], [3.024, 0.005, 17.471], [4.678, 1.848, 22.351], [4.608, 7.047, 18.742], [5.932, 1.855, 20.768], [7.18, 5.461, 17.166], [0.722, 7.1, 22.729], [5.932, 8.844, 20.762], [2.094, 3.598, 21.246], [2.095, 0.097, 21.248], [2.718, 3.007, 15.229], [5.559, 9.679, 15.022], [9.304, 9.411, 13.581], [9.55, 8.869, 17.002], [3.299, 8.269, 12.712], [4.55, 3.575, 18.8], [7.579, 4.957, 14.451], [1.762, 10.202, 14.113], [8.162, 3.564, 17.707], [0.383, 7.989, 15.846], [6.078, 5.232, 15.702], [6.95, 8.753, 17.047], [7.266, 5.598, 12.173], [7.482, 2.314, 14.487]]}, "run_times": ["melt and quench of 2 cells with the learned potential PET-MAD, 64 runs (158 atoms): 2,682 to 5,552 s each on 4 vCPUs (AMD EPYC, Intel Xeon).", "r²SCAN relaxation, 128 runs (158 atoms): 75 to 1,528 s each on 16 vCPUs (AMD EPYC, Intel Xeon).", "HSE06 single point, 4 runs (158 atoms): 374 to 922 s each on 16 vCPUs (AMD EPYC, Intel Xeon)."]}